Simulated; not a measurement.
{"formula": "Nb6CP2", "space_group": "P2_1/c", "property": "electric field gradients and quadrupole couplings", "method": {"name": "r²SCAN", "program": "dft", "known_error": "In our tests on 74 crystals, 83 quadrupole couplings of various elements lay typically 10% from the measured ones, and within 25% four times in five, though small ones can be far off."}, "notes": ["The gradients are for atoms at rest. Vzz is the tensor's principal value of largest size. A coupling is the size of eQVzz/h, for the isotope's tabulated quadrupole moment Q (Stone, IAEA, INDC(NDS)-0833, 2021). A site's number counts its element's sites in the structure's order."], "caution": "Some of these results are doubtful; see the notes after them.", "values": {"sites": {"Nb1": {"Vzz_1e21_V_per_m2": -9.14, "asymmetry": 0.8, "Vzz_axis": "towards a neighbouring C", "isotope": "93Nb", "quadrupole_coupling_size_MHz": 70.7, "highest_NQR_line_MHz": 11.1}, "Nb2": {"Vzz_1e21_V_per_m2": 5.8, "asymmetry": 0.21, "Vzz_axis": "at 85° to its shortest bond (to C)", "isotope": "93Nb", "quadrupole_coupling_size_MHz": 44.9, "highest_NQR_line_MHz": 7.45}, "Nb3": {"Vzz_1e21_V_per_m2": -3.23, "asymmetry": 0.69, "Vzz_axis": "at 13° to its shortest bond (to C)", "isotope": "93Nb", "quadrupole_coupling_size_MHz": 25.0, "highest_NQR_line_MHz": 3.99}, "C": {"Vzz_1e21_V_per_m2": 0.52, "asymmetry": 1.0}, "P": {"Vzz_1e21_V_per_m2": -2.0, "asymmetry": 0.39}}}, "structure": {"cell": {"a": 5.487, "b": 6.336, "c": 9.614, "beta": 124.07}, "sites": [["Nb", "4e", 0.1175, 0.0245, 0.2572], ["Nb", "4e", 0.2087, 0.6895, 0.0562], ["Nb", "4e", 0.3916, 0.1745, 0.0531], ["C", "2a", 0, 0, 0], ["P", "4e", 0.3136, 0.1173, 0.7511]], "relaxed_in": "r²SCAN", "starting_structure": "a calculated one from the Alexandria database"}, "ground_state": {"method": "r²SCAN", "program": "dft", "energy_above_hull_meV_per_atom": 80, "magnetic_order": "none"}, "notes_on_the_results": {"notes": ["By Löwdin's projections, Nb1's d orbitals hold 4.26 electrons, and dxy + dx²−y² − (dxz + dyz)/2 − dz² is −0.01, with z along the axis of Vzz; Nb2's d orbitals hold 4.32 electrons, and dxy + dx²−y² − (dxz + dyz)/2 − dz² is +0.07, with z along the axis of Vzz; Nb3's d orbitals hold 4.34 electrons, and dxy + dx²−y² − (dxz + dyz)/2 − dz² is +0.14, with z along the axis of Vzz. These counts move charge from anions to cations, so they compare only between sites with like neighbours, and to about 0.03 electron. A positive imbalance makes Vzz more positive, but uneven p orbitals, which aren't counted, often outweigh it.", "At C and P, a coarser mesh of k-points may change the gradient by up to a quarter, or by 0.04 × 10²¹ V/m² where it is small.", "Where the asymmetry is near 1, Vzz's sign and axis say little."]}, "run_times": {"this_property": ["r²SCAN single point with electric field gradients, 2 runs (18 atoms): 18 s (336 k-points) and 32 s (640 k-points) on 16 vCPUs (Intel Xeon).", "r²SCAN single point (18 atoms, 336 k-points): 30 s on 16 vCPUs (Intel Xeon).", "Together these used 21 vCPU-minutes."]}}